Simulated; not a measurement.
{"formula": "SrPd2Si", "space_group": "Pmmn", "property": "Bader charges", "method": {"name": "r²SCAN, with Bader's analysis of the density", "program": "our DFT code", "known_error": "In our tests on over 100 crystals, our DFT code's and VASP's mean charges of an element differed by 0.01 e in the median, and by about 0.3 e at most, in perchlorates, where our DFT code's match a calculation with all the electrons."}, "notes": ["A Bader charge is not an oxidation state: in a salt it's usually smaller, and in an alloy it also counts how the atoms share the space.", "Our own script averages the atoms' charges, and gives any maximum of the density on a bond between two like atoms of a non-metal or metalloid to those atoms.", "Electrons between the atoms, as in an electride, count as an atom's unless the density has a maximum there."], "caution": "The crystal's structure or ground state is in some doubt; see the notes after the results.", "structure": {"origin_choice": 2, "cell": {"a": 4.25, "b": 6.863, "c": 5.828}, "sites": [["Sr", "2a", 0.25, 0.25, 0.1321], ["Pd", "4e", 0.25, 0.0552, 0.6278], ["Si", "2b", 0.25, 0.75, 0.3957]], "relaxed_in": "r²SCAN", "starting_structure": "a calculated one from the Alexandria database"}, "values": {"mean_charges_e": {"Sr": 1.42, "Pd": -0.81, "Si": 0.2}, "mean_basin_volumes_Å3": {"Sr": 20.1, "Pd": 23.1, "Si": 18.7}}, "ground_state": {"method": "r²SCAN", "program": "our DFT code", "energy_above_hull_meV_per_atom": 23, "magnetic_order": "none"}, "notes_on_the_results": {"notes": ["The remaining notes are on the crystal's structure and ground state.", "Another structure of this formula, one built by analogy with a form of LaPd₂Si, in space group Cmcm, lies 23 meV per atom below the crystal."]}, "run_times": {"this_property": ["Our DFT code, r²SCAN single point with Bader charges (8 atoms, 480 k-points): 20 s on 4 vCPUs (AMD EPYC)."]}}